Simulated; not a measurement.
{"formula": "BaMg3(CO3)4", "space_group": "R32", "property": "piezoelectric response", "method": {"name": "r²SCAN, from the Berry phases and stresses of strained cells, the Born charges and the vibrations at Γ, at 0 K", "program": "dft", "known_error": "In our tests of r²SCAN on three crystals like wurtzite, d₃₃ was 2 to 20% from the measured one, and a soft crystal's coefficients, or those whose electrons' and atoms' parts largely cancel, can be much further off."}, "notes": ["The coefficients are the independent ones of one domain, in Voigt's notation, with x along a and y in the plane of a and b. e is for a held strain, and d for a free crystal. Both change sign in the inverted crystal.", "The remaining notes are on the crystal's structure and ground state.", "The gap in r²SCAN is typically 20 to 30% too narrow, by our tests."], "caution": "Some of these results are doubtful; see the notes after them.", "structure": {"cell": {"a": 9.638, "c": 8.128}, "sites": [["Ba", "3a", 0, 0, 0], ["Mg", "9d", 0.5488, 0, 0], ["C", "3b", 0, 0, 0.5], ["C", "9e", 0.4496, 0, 0.5], ["O", "9e", 0.5854, 0, 0.5], ["O", "9e", 0.8659, 0, 0.5], ["O", "18f", 0.0121, 0.2164, 0.2007]], "relaxed_in": "r²SCAN", "starting_structure": "a calculated one from the Alexandria database"}, "values": {"largest_longitudinal_e_C_per_m2": 0.37, "largest_longitudinal_d_pC_per_N": 4.8, "largest_shear_d_pC_per_N": 11.4, "size_of_hydrostatic_d_pC_per_N": 0.0, "largest_longitudinal_g_mV_m_per_N": 63.3, "largest_thickness_coupling_k2_percent": 1.0, "largest_shear_thickness_coupling_k2_percent": 4.2, "largest_clamped_film_e31f_C_per_m2": 0.62, "largest_harvesting_figure_GPa": 5.4, "e_C_per_m2": {"e11": 0.37, "e14": -0.18}, "d_pC_per_N": {"d11": 4.8, "d14": -8.9}, "elastic_constants_GPa": {"C11": 195, "C12": 89.3, "C13": 63.7, "C33": 111, "C44": 38.1, "C14": 16.4}}, "ground_state": {"method": "r²SCAN", "program": "dft", "energy_above_hull_meV_per_atom": 36, "magnetic_order": "none"}, "notes_on_the_results": {"notes": ["The longitudinal e is largest in size along a, at +0.37 C/m². Of that, −0.21 comes from the electrons with the atoms held, and +0.58 from the atoms' shifts, to which the vibration at 75 cm⁻¹ (49% Ba and 38% O, by kinetic energy) gives +0.30.", "A plate's most nearly longitudinal thickness vibration has a coupling k² of up to 1.0%, with the plate's normal along a. Along it, the stiffness against stretching is 195 GPa. A shear thickness vibration's k² is up to 4.2%, with the normal along (x, y, z) = (0.00, −0.97, 0.25). Its motion is along (x, y, z) = (1.00, 0.00, 0.00), with an e of 0.39 C/m² in size and a stiffness at zero field of 44.0 GPa.", "In a film that its substrate holds in the plane, the transverse coefficient e₃₁,f, which is the charge on its faces for a stretch in the plane, is up to 0.62 C/m² in size, with the film's normal along a. With that normal, e₃₁,f is −0.62 C/m² for a stretch along (x, y, z) = (0.00, 0.92, 0.39), against −0.03 for one across that. Of the −0.62, +0.31 comes from the electrons with the atoms held, and −0.93 from the atoms' shifts, to which the vibration at 75 cm⁻¹ (49% Ba and 38% O, by kinetic energy) gives −0.52. The harvesting figure e₃₁,f²/ε is up to 5.4 GPa, with the normal along a.", "In size, the largest longitudinal d is 4.8 pC/N, along a. The largest voltage coefficient g of a plate with electrodes on its faces, which is d over the free crystal's permittivity, both along its normal, is 63.3 mV m/N, along a. The largest shear coefficient of any cut is 11.4 pC/N in size, with the field along (x, y, z) = (0.00, −0.93, 0.36), and the shear in a plane that contains the field. The crystal isn't polar, so an equal pressure on all sides gives no polarisation.", "The lowest vibration at Γ, at 24 cm⁻¹, is too near zero to tell whether the crystal would distort."]}, "run_times": {"this_property": ["r²SCAN DFPT Γ-point phonons, permittivity and Born charges with their ground state (20 atoms, 54 k-points, further k-points of its own for the field's response): 33 s on 16 vCPUs (AMD EPYC).", "r²SCAN single point with Berry-phase polarisation, 5 runs (20 atoms, 4×4×4 k-mesh): 8 to 12 s each on 4 vCPUs (AMD EPYC), summing to 55 s.", "Together these used 12 vCPU-minutes."]}}